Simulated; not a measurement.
{"formula": "RbVBP2O8(OH)", "space_group": "P2_1/c", "property": "dielectric response", "method": {"name": "r²SCAN+U (U = 1 eV on V) finite displacements for the vibrations and the Born charges, by forces and Berry phases, and HSE06 perturbation theory for the electronic permittivity, at 0 K, in its magnetic order", "program": "dft", "known_error": "In our tests of this method on magnetic insulators in which HSE06 gave a value, most of them with a U, the electronic permittivity was typically 5% from the measured one (12 crystals, whose mean errors reached 10%), and the static one typically 7% (15, many measured at room temperature, whose mean errors reached 21%), but no tested crystal was molecular or hydrogen-bonded."}, "notes": ["Perturbation theory here doesn't take r²SCAN with spin, so the electronic permittivity is HSE06's, on the same structure.", "Harmonic stretches of bonds to H lie several per cent above the real ones.", "Any group that turns in the real crystal, and would add to the static permittivity, is held here in one orientation.", "The indices and the reflectance, at normal incidence, hold well below the gap and above the vibrations, and the polarisability is by Clausius and Mossotti's relation. A single permittivity is a mean over directions, and the single index and the reflectance follow from the mean electronic permittivity. The principal indices are listed lowest first, and the birefringence is their spread.", "Tensors have x along a and y in the plane of a and b, and a Born tensor is that of the atom at its site's listed position, with a row for each direction of the field. An element's sites are numbered in the structure's order.", "The listed frequencies are harmonic, at Γ and transverse, with each degenerate set given once. Stability away from Γ wasn't calculated.", "The remaining notes are on the crystal's structure and ground state.", "In our tests on oxides, the gap in r²SCAN with a U missed measured ones by 0.5 eV on average, and was about as often too wide as too narrow.", "r²SCAN+U can choose the wrong magnetic order, or give one to a crystal that really has none."], "caution": "The crystal's structure or ground state is in some doubt; see the notes after the results.", "structure": {"cell": {"a": 9.43, "b": 8.344, "c": 9.708, "beta": 101.94}, "sites": [["Rb", "4e", 0.1886, 0.0999, 0.0644], ["V", "4e", 0.2096, 0.6511, 0.9382], ["H", "4e", 0.4016, 0.0807, 0.5082], ["B", "4e", 0.3341, 0.061, 0.6965], ["P", "4e", 0.0747, 0.5615, 0.2101], ["P", "4e", 0.4211, 0.7414, 0.721], ["O", "4e", 0.0741, 0.5148, 0.808], ["O", "4e", 0.0894, 0.6643, 0.0829], ["O", "4e", 0.1035, 0.6533, 0.3485], ["O", "4e", 0.1896, 0.0789, 0.7257], ["O", "4e", 0.315, 0.0527, 0.5409], ["O", "4e", 0.3513, 0.6314, 0.8128], ["O", "4e", 0.3595, 0.7162, 0.5653], ["O", "4e", 0.4128, 0.2071, 0.7488], ["O", "4e", 0.4112, 0.5806, 0.2649]], "relaxed_in": "r²SCAN+U (U = 1 eV on V)", "starting_structure": "a measured one from the Crystallography Open Database"}, "values": {"static_permittivity": 6.55, "electronic_permittivity": 2.61, "ionic_permittivity": 3.94, "refractive_index": 1.62, "principal_refractive_indices": [1.588, 1.619, 1.638], "birefringence": 0.05, "reflectance_below_the_gap": 0.055, "electronic_polarisability_Å3_per_formula_unit": 15.6, "static_permittivity_tensor": [[6.42, 0, 0.22], [0, 6.22, 0], [0.22, 0, 7.02]], "electronic_permittivity_tensor": [[2.62, 0, 0.01], [0, 2.52, 0], [0.01, 0, 2.68]], "born_charges_e": [{"site": "Rb", "mean": 1.28, "tensor": [[1.18, 0, -0.02], [-0.06, 1.39, 0.09], [-0.02, 0.04, 1.27]]}, {"site": "V", "mean": 3.65, "tensor": [[3.61, 0.41, 0], [0.5, 3.05, 0.03], [-0.04, 0.04, 4.28]]}, {"site": "H", "mean": 0.42, "tensor": [[0.4, 0.06, 0.02], [0.04, 0.41, 0.02], [0.01, 0, 0.44]]}, {"site": "B", "mean": 2.53, "tensor": [[2.73, 0.58, 0.24], [0.27, 2.74, -0.05], [0.14, 0.18, 2.12]]}, {"site": "P1", "mean": 3.87, "tensor": [[3.93, 0.35, -0.37], [0.63, 3.49, 0.63], [0.13, 0.16, 4.2]]}, {"site": "P2", "mean": 3.74, "tensor": [[3.86, 0.3, 0.25], [-0.58, 3.44, -0.58], [0.18, -0.68, 3.93]]}, {"site": "O1", "mean": -1.88, "tensor": [[-2.4, -0.97, -0.47], [-1.1, -1.67, -0.75], [-0.51, -0.6, -1.57]]}, {"site": "O2", "mean": -1.82, "tensor": [[-1.66, -0.3, 0.86], [-0.4, -1.25, 0.54], [0.78, 0.48, -2.56]]}, {"site": "O3", "mean": -1.9, "tensor": [[-1.16, -0.18, 0.02], [-0.41, -2.08, -1.12], [-0.21, -1.07, -2.46]]}, {"site": "O4", "mean": -1.67, "tensor": [[-2.4, -0.49, 0.13], [-0.45, -1.54, 0.05], [0.02, -0.05, -1.07]]}, {"site": "O5", "mean": -1.19, "tensor": [[-0.87, -0.3, -0.15], [-0.12, -1.16, -0.15], [-0.06, -0.29, -1.55]]}, {"site": "O6", "mean": -1.83, "tensor": [[-2.16, -0.43, 0.85], [-0.2, -1.28, 0.38], [0.93, 0.54, -2.06]]}, {"site": "O7", "mean": -1.76, "tensor": [[-1.41, 0.15, -0.65], [0.29, -1.23, 0.51], [-0.66, 0.41, -2.63]]}, {"site": "O8", "mean": -1.81, "tensor": [[-2.49, -0.76, -0.55], [-0.86, -1.75, -0.47], [-0.53, -0.45, -1.19]]}, {"site": "O9", "mean": -1.61, "tensor": [[-1.15, -0.13, -0.16], [-0.37, -2.57, -0.15], [-0.15, -0.22, -1.13]]}], "infrared_active_frequencies_cm-1": [55, 56, 64, 68, 88, 89, 105, 107, 128, 131, 140, 156, 169, 181, 194, 197, 203, 210, 213, 227, 227, 254, 264, 268, 279, 283, 300, 314, 319, 330, 340, 345, 351, 368, 381, 394, 411, 418, 431, 443, 450, 463, 467, 489, 490, 494, 512, 541, 543, 548, 565, 570, 581, 589, 599, 603, 612, 638, 639, 700, 700, 853, 866, 911, 916, 927, 937, 955, 957, 1001, 1012, 1028, 1035, 1057, 1061, 1075, 1079, 1087, 1116, 1123, 1131, 1157, 1162, 1201, 1206, 3770, 3770], "permittivity_that_each_adds": [0.18, 0.36, 0.09, 0.43, 0.09, 0.09, 0.13, 0.01, 0.03, 0.04, 0.05, 0.0, 0.0, 0.0, 0.0, 0.05, 0.0, 0.02, 0.0, 0.0, 0.02, 0.0, 0.01, 0.0, 0.03, 0.0, 0.15, 0.07, 0.0, 0.05, 0.08, 0.35, 0.06, 0.04, 0.13, 0.06, 0.0, 0.04, 0.01, 0.01, 0.0, 0.06, 0.03, 0.02, 0.01, 0.0, 0.0, 0.01, 0.01, 0.02, 0.0, 0.11, 0.01, 0.05, 0.0, 0.01, 0.0, 0.03, 0.01, 0.03, 0.0, 0.01, 0.01, 0.02, 0.03, 0.01, 0.01, 0.07, 0.15, 0.02, 0.14, 0.0, 0.02, 0.03, 0.1, 0.02, 0.08, 0.01, 0.03, 0.0, 0.01, 0.01, 0.0, 0.0, 0.0, 0.0, 0.0], "other_optical_frequencies_cm-1": [48, 51, 59, 63, 66, 66, 84, 90, 104, 111, 116, 131, 137, 140, 157, 159, 171, 186, 187, 207, 208, 223, 226, 243, 249, 255, 256, 284, 285, 293, 297, 310, 316, 318, 360, 364, 377, 386, 409, 412, 426, 438, 443, 448, 479, 483, 491, 493, 524, 545, 547, 561, 569, 569, 580, 586, 602, 610, 616, 623, 653, 654, 695, 706, 854, 858, 905, 912, 939, 944, 949, 969, 1001, 1012, 1015, 1041, 1042, 1065, 1072, 1073, 1083, 1094, 1111, 1137, 1139, 1158, 1158, 1215, 3767, 3767], "highest_polar_longitudinal_frequency_cm-1": 3773}, "ground_state": {"method": "r²SCAN+U", "program": "dft", "energy_above_hull_meV_per_atom": 0, "magnetic_order": "ferromagnetic", "kind_of_order_is_decided_in_this_method": false}, "notes_on_the_results": {"notes": ["Of the 3.94 that the ions add to the mean permittivity, 0.43 comes from the vibration at 68 cm⁻¹ (kinetic energy 70% Rb and 19% O), 0.36 from that at 56 cm⁻¹ (83% Rb and 11% O) and 0.35 from that at 345 cm⁻¹ (56% O and 41% V). The lowest vibration that adds 0.1 or more is at 55 cm⁻¹ (95% Rb), and adds 0.18. The polar vibrations' mean frequency, weighted by what each adds and taken over inverse squares, is 107 cm⁻¹.", "The lowest optical vibration's kinetic energy is 77% Rb and 19% O, and the highest one's 94% H.", "The structure's symmetry forbids piezoelectricity.", "For comparison, the crystal was relaxed again and calculated wholly in PBEsol, with a U of 2.4 eV on V. Its volume there is 0.4% larger. Its gap on the k-mesh is then 1.57 eV. That gives a mean electronic permittivity of 2.89 and a static one of 7.39, with the lowest vibration at 33 cm⁻¹. That relaxation, and any run in PBEsol with phonons or Berry phases, count in this record's times, but not in its values.", "The remaining notes are on the crystal's structure and ground state.", "The magnetic order is undecided, since the lowest states are too close to rank with confidence."]}, "run_times": {"this_property": ["r²SCAN+U finite-difference Γ-point phonons with their ground state (60 atoms, 24 k-points, spin-polarised): 2.5 h on 16 vCPUs (Intel Xeon).", "r²SCAN+U single point with Berry-phase polarisation, 91 runs (60 atoms, 36 k-points, spin-polarised): 25 s to 5.7 min each on 16 vCPUs, summing to 3.5 h.", "HSE06 single point (60 atoms, 8 k-points, spin-polarised): 48 min on 16 vCPUs (Intel Xeon).", "HSE06 DFPT permittivity and Born charges with their ground state (60 atoms, 8 k-points, further k-points of its own for the field's response, spin-polarised): 21 min on 32 vCPUs (Intel Xeon).", "PBEsol+U single point, 3 runs (60 atoms, spin-polarised): from 14 s (18 k-points) to 79 s (60 k-points) on 16 vCPUs (Intel Xeon), summing to 1.8 min.", "PBEsol+U search for the lowest filling of the orbitals (60 atoms, 6 k-points, spin-polarised, light settings): 2.4 min on 16 vCPUs (Intel Xeon).", "PBEsol+U relaxation (60 atoms, 18 k-points, spin-polarised, 10 steps): 79 s on 16 vCPUs (Intel Xeon).", "PBEsol+U single point with band energies, 2 runs (60 atoms, 60 k-points, spin-polarised): 69 s (bands at 24 k-points) and 97 s (bands at 46 k-points) on 16 vCPUs (Intel Xeon).", "PBEsol+U DFPT Γ-point phonons, permittivity and Born charges with their ground state (60 atoms, 24 k-points, 96-point k-mesh for the field's response in a reduced basis, spin-polarised): 3.0 h on 32 vCPUs (Intel Xeon).", "Together these used 219 vCPU-hours."]}}